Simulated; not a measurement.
{"formula": "Ba2Ag2CoO2Se2", "space_group": "I4/mmm", "property": "vacancy", "of": {"defect": "Co vacancy", "charge": 0}, "method": {"name": "r²SCAN supercell, relaxed in a fixed cell", "program": "dft", "known_error": "In 25 pure metals the vacancy's energy was 0.3 eV from the measured one on average and up to 1.1 eV off, and five vacancies other than O's in compounds with a gap were 0.2 to 1.1 eV too low; no alloy or metallic compound was checked, and of magnetic compounds only two oxides, whose O vacancies were 0.3 and 0.9 eV too high."}, "notes": ["Only the neutral defect was calculated, though in a crystal with a gap a charged one may cost less.", "The remaining notes are on the crystal's structure and ground state.", "r²SCAN can choose the wrong magnetic order, or give one to a crystal that really has none."], "caution": "Some of these results are doubtful; see the notes after them.", "values": {"formation_energy_with_its_atom_put_in_its_element_eV": null, "element_as": null, "change_of_net_moment_muB": null}, "structure": {"cell": {"a": 4.202, "c": 20.323}, "sites": [["Ag", "4d", 0, 0.5, 0.25], ["Ba", "4e", 0, 0, 0.4134], ["Co", "2a", 0, 0, 0], ["O", "4c", 0, 0.5, 0], ["Se", "4e", 0, 0, 0.1616]], "relaxed_in": "r²SCAN", "starting_structure": "a measured one from the Crystallography Open Database"}, "ground_state": {"method": "r²SCAN", "program": "dft", "energy_above_hull_meV_per_atom": 62, "magnetic_order": "antiferromagnetic"}, "notes_on_the_results": {"notes": ["Another defect let the crystal relax to a form that is 6 meV per atom lower, so the crystal is unstable at 0 K.", "Its energy isn't settled. It changes the moments of atoms over 5.3 Å away by up to 0.8 μB, so the supercell has left the crystal's magnetic state. In a supercell of 72 atoms that repeats every 11.9 Å, the calculation gave −0.05 eV for the vacancy, against ferromagnetic fcc Co (space group Fm-3m, lower in r²SCAN than its usual form). The vacancy is set against the supercell relaxed without it, which lies 0.06 eV under the undistorted crystal. The cell's net moment changed by 5.00 μB. A lone vacancy's energy in this crystal may be very different, so nothing here counts as a value. A learned potential (PET-OMat) gave DFT its first guess. A further starting structure for DFT had a new bond between two of the vacancy's anions. That gave no clearly lower form.", "The remaining notes are on the crystal's structure and ground state.", "Without a U, the gap in r²SCAN of a compound with moments on an open d shell can be several times too narrow."]}, "run_times": {"this_property": ["The learned potential PET-OMat, relaxations of a supercell with a vacancy (71 atoms, 1 defect position): 39 s on 16 vCPUs (Intel Xeon).", "r²SCAN relaxation in a fixed cell, 5 runs (6 k-points, spin-polarised): from 89 s (71 atoms, 9 steps) to 13 min (71 atoms, 15 steps) on 16 vCPUs, summing to 23 min.", "r²SCAN single point, 5 runs (spin-polarised): from 85 s (71 atoms, 6 k-points) to 4.8 min (72 atoms, 15 k-points) on 16 vCPUs, summing to 12 min.", "r²SCAN single point, 2 runs (18 atoms, spin-polarised): 91 s (60 k-points) and 2.4 min (24 k-points) on 4 vCPUs (Intel Xeon).", "Together these used 9.8 vCPU-hours.", "Its runs, timed or not, include those on the perfect crystal, but not any shared ones behind its element's energy."]}}